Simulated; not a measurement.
{"formula": "Ge3SiO8", "space_group": "P3_221", "property": "Pockels effect", "method": {"name": "r²SCAN perturbation theory for χ⁽²⁾, the Raman tensors, the Born charges and the vibrations at Γ, in a clamped cell at 0 K and at low optical frequency", "program": "The DFT code, with our own scripts for combining those by Veithen, Gonze and Ghosez's formula", "known_error": "In our tests on ten bulk crystals with gaps over 1.5 eV in r²SCAN, a main entry was typically 16% from the measured one and 0.6 to 1.3 times it, but three or four times off against films of AlN and GaN, and other entries were rougher."}, "notes": ["r is in Voigt's notation, with x along a and z along c. Symmetry gives the entries that aren't listed, and all change sign in the inverted crystal.", "Each largest value is over all polarisations of the light and directions of the field. The field's sense, which isn't given, is the one that makes r positive, and its parts' signs follow that.", "A field E changes the refractive index n by −n³rE/2.", "A direction in square brackets is a lattice vector's.", "The remaining notes are on the crystal's structure and ground state.", "The gap in r²SCAN is typically 20 to 30% too narrow, by our tests."], "structure": {"cell": {"a": 9.944, "c": 5.6}, "sites": [["Ge", "3a", 0.2703, 0, "2/3"], ["Ge", "6c", 0.2274, 0.73, 0.0142], ["Si", "3a", 0.7774, 0, "2/3"], ["O", "6c", 0.0523, 0.7101, 0.109], ["O", "6c", 0.0579, 0.1987, 0.0944], ["O", "6c", 0.1476, 0.4494, 0.4339], ["O", "6c", 0.1943, 0.5485, 0.9233]], "relaxed_in": "r²SCAN", "starting_structure": "an ordered model of a disordered alloy, made by putting other elements into a structure from the Materials Project or the Crystallography Open Database and relaxing it with the learned potential PET-OMat"}, "values": {"largest_r_pm_per_V": 0.85, "largest_n3r_pm_per_V": 3.89, "largest_n3r_over_the_permittivity_along_the_field_pm_per_V": 0.71, "of_the_largest_r": {"light_polarised": "at θ = 80° from z and φ = −30° from x", "field": "along [110]", "electrons_part_pm_per_V": 0.64, "ions_part_pm_per_V": 0.21, "clamped_permittivity_along_the_field": 5.47, "vibrations_that_give_most": [{"frequency_cm-1": 276, "part_pm_per_V": 0.15, "kinetic_energy": "61% on O and 36% on Ge"}, {"frequency_cm-1": 126, "part_pm_per_V": 0.09, "kinetic_energy": "63% on O and 34% on Ge"}]}, "r_pm_per_V": {"r11": 0.82, "r41": -0.15}, "electrons_parts_pm_per_V": {"r11": 0.66, "r41": 0.0}, "ions_parts_pm_per_V": {"r11": 0.16, "r41": -0.15}, "refractive_indices_for_light_polarised": {"across c": 1.662, "along c": 1.684}}, "ground_state": {"method": "r²SCAN", "program": "dft", "energy_above_hull_meV_per_atom": 51, "magnetic_order": "none"}, "notes_on_the_results": {"notes": ["The electrons' response keeps r²SCAN's own gap, which is about 4.6 eV on its k-mesh, though a mesh can miss the band edges. The cell is clamped, as above its acoustic resonances, so the part that a piezoelectric strain adds is left out.", "The product n³r is largest for about the same light and field as r.", "The ratio of n³r to the clamped permittivity along the field is largest for about the same light and field as r."]}, "run_times": {"this_property": ["r²SCAN DFPT Raman tensors and χ⁽²⁾ with their ground state (36 atoms, 12 k-points, 36-point k-mesh for the density and further k-points of its own for the field's response): 2.8 min on 16 vCPUs (AMD EPYC).", "r²SCAN DFPT Γ-point phonons, permittivity and Born charges with their ground state (36 atoms, 36 k-points, further k-points of its own for the field's response): 3.3 min on 16 vCPUs (AMD EPYC).", "Together these used 98 vCPU-minutes."]}}